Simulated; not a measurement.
{"molecule": "Si(OEt)2", "what": "The cross section and rate for the ionisation of diethoxosilicon by electrons, with its polarisability, in the gas", "formula": "C4H10O2Si", "ligands": {"OEt": "ethoxo"}, "about": "Each species is calculated as one molecule in vacuum, in its lowest form found. Molecules are chosen to fill series, and some have never been made.", "series": ["The ions of M(OEt)2, in the gas", "The ions of Si(OEt)X, in the gas", "The ions of SiX2, in the gas", "The ions of SiHₙ(OEt)2, in the gas", "The ions of SiH₂₋ₙ(OEt)ₙ, in the gas", "The ions of SiMeₙ(OEt)2, in the gas", "The ions of SiMe₂₋ₙ(OEt)ₙ, in the gas", "The ions of SiF₂₋ₙ(OEt)ₙ, in the gas", "The ions of SiCl₂₋ₙ(OEt)ₙ, in the gas", "The ions of Si(NMe2)₂₋ₙ(OEt)ₙ, in the gas", "The ions of Si(OH)ₙ(OEt)2, in the gas", "The ions of Si(OH)₂₋ₙ(OEt)ₙ, in the gas", "The ions of Si(OMe)₂₋ₙ(OEt)ₙ, in the gas", "The ions of Si(OEt)ₙ, in the gas"], "method": {"structure": "The lowest form found of the neutral, a singlet, from starts that the learned potential OrbMol-v2 proposed. It was relaxed in ωB97X-D3(BJ), in PySCF.", "cross_section": "The binary-encounter-Bethe (BEB) model of Kim and Rudd (Phys. Rev. A 50, 3954), a formula with no fitted constant, on the binding and kinetic energies of Hartree–Fock orbitals from PySCF 2.15.1. Those are in def2-TZVP. The level with the largest share (94%) of the orbital that ωB97X-D3(BJ)'s ion lacks is moved to ωB97M-V's vertical ionisation energy, as is any that lies above that, and the others keep Hartree–Fock's energies, which are often too deep. The rates depend strongly on those levels, so they're rougher than the peak. It's the total over all the ions that a collision gives, but leaves out excitation followed by autoionisation. Orbitals of like energies are listed together. Atoms beyond Ne have that basis uncontracted, and SBKJC core potentials, after Huo and Kim (Chem. Phys. Lett. 319, 576). Ionisation from those cores is left out.", "on_G₀W₀'s_levels": "The same sum, on ωB97X-D3(BJ)'s orbitals in that basis, with their binding energies from PySCF's G₀W₀ (density-fitted, by analytic continuation), and with no level moved. Each estimates a band of the photoelectron spectrum, without spin–orbit coupling, though beyond about 20 eV a real band often breaks up into satellites. Levels that DFT puts deeper than 40 eV only keep DFT's energies, and are marked so. A level's make-up is Löwdin's, in the free atoms' orbitals.", "dipole_and_polarisability": "ωB97M-V without its VV10 term, in PySCF, with all electrons in x2c-TZVPPall and diffuse functions. The polarisability is the electronic part alone, from the dipole in small static fields."}, "checks_against_measurements": ["On 13 measured peak cross sections of main-group molecules (etchants, CO2 and halides of Si, Ga, Ge and Sn), BEB on Hartree–Fock's levels is off by a mean of 1.54 Å² (20.6%), and it misses the limits that were set beforehand (20% in values, 50% in their differences, and 85% of those with the right sign). Its mean signed error is -9.8%, and its largest is 3.71 Å². Its differences between related molecules are 38% off, and 10 of the 11 that are clearly not zero have the right sign. On those 13, BEB on G₀W₀'s levels is off by 22.7%, and misses the limits too. On 7 more (alcohols, oxides of nitrogen and C2H2), which are too few to judge, the two are off by 12.5% and 20.6%, or 16.1% and 19.5% with a rough value for SiMe4.", "The rates, and the cross sections away from the peak, aren't checked.", "On 240 measured photoelectron bands up to 20 eV, of 50 small closed-shell molecules with no metal (matched in order), G₀W₀ is off by a mean of 0.24 eV (1.6%) and at most 1.0 eV, which passes the limit of 3% that was set beforehand. On 58 measured first bands of closed shells, many with heavy atoms, G₀W₀ is off by a mean of 0.15 eV (1.3%) and at most 0.5 eV, which passes the limit of 3% that was set beforehand. Radicals' aren't checked.", "On 16 measured polarisabilities (of hydrides, halides, three metallocenes and OsO4), ωB97M-V is off by a mean of 0.31 Å³ (3.6%), which passes the limit of 6% that was set beforehand, as do its trends. It had no case like this one, so this counts as unchecked."], "vertical_ionisation_energy_eV": {"ωB97M-V": 9.08, "PBE0-D3(BJ)": 8.86, "r²SCAN-D4": 8.71, "B2GP-PLYP-D3(BJ)": 8.93, "CCSD(T)": 9.09}, "Hartree–Fock_orbitals_[binding_eV,kinetic_eV,electrons]": [[9.3, 22.1, 2, "moved to the ionisation energy"], [12.1, 52.9, 2], [12.5, 43.2, 2], [12.8, 45.4, 2], [13.1, 38.4, 2], [14.3, 36.6, 2], [14.4, 31.7, 2], [14.8, 34.7, 2], [15.1, 35.4, 2], [15.8, 42.9, 2], [16.2, 39.1, 2], [17.3, 33.3, 2], [17.6, 38.4, 2], [18.3, 35.9, 2], [19.4, 38.6, 2], [23.0, 38.7, 4], [27.6, 39.1, 4], [36.4, 70.7, 2], [37.1, 66.8, 2], [306.2, 436.0, 8], [559.3, 794.4, 4]], "BEB_cross_section_Å²": {"10 eV": 0.19, "12 eV": 0.608, "15 eV": 1.81, "20 eV": 5.07, "30 eV": 10.3, "50 eV": 15.0, "70 eV": 16.1, "100 eV": 15.9, "200 eV": 12.9, "500 eV": 7.66, "1000 eV": 4.66}, "its_peak": {"eV": 79, "Å²": 16.2}, "BEB_rate_coefficient_for_Maxwellian_electrons_m³_per_s": {"kT = 2 eV": {"value": 3.6e-16, "with_the_methods'_highest_and_lowest_ionisation_energies": [3.6e-16, 4.4e-16]}, "kT = 3 eV": {"value": 2.8e-15, "with_the_methods'_highest_and_lowest_ionisation_energies": [2.8e-15, 3.1e-15]}, "kT = 5 eV": {"value": 1.9e-14, "with_the_methods'_highest_and_lowest_ionisation_energies": [1.9e-14, 2e-14]}, "kT = 10 eV": {"value": 1e-13, "with_the_methods'_highest_and_lowest_ionisation_energies": [1e-13, 1.1e-13]}}, "on_G₀W₀'s_levels": {"G₀W₀_levels_[binding_eV,kinetic_eV,electrons,make-up]": [[9.2, 27.4, 2, "43% Si 3s, 29% Si 3p"], [10.8, 56.8, 2, "70% O 2p"], [11.5, 47.8, 4, "48% O 2p, 24% C 2p"], [12.1, 41.6, 2, "31% O 2p, 29% C 2p"], [13.4, 37.5, 2, "42% C 2p, 32% H 1s"], [13.7, 32.9, 4, "48% C 2p, 34% H 1s"], [14.1, 33.7, 2, "46% C 2p, 29% H 1s"], [14.5, 41.4, 2, "56% C 2p, 29% O 2p"], [14.9, 37.9, 2, "50% C 2p, 29% O 2p"], [16.0, 31.5, 2, "55% C 2p, 22% H 1s"], [16.3, 37.2, 2, "43% C 2p, 32% O 2p"], [16.7, 35.1, 2, "45% C 2p, 30% O 2p"], [17.7, 37.7, 2, "35% O 2p, 31% C 2p"], [20.7, 40.0, 4, "31% C 2s, 28% H 1s"], [24.3, 40.5, 4, "52% C 2s, 26% H 1s"], [30.7, 70.8, 2, "66% O 2s"], [31.4, 66.5, 2, "63% O 2s"], [280.2, 435.5, 8, "99% C 1s", "DFT's"], [522.9, 793.8, 4, "100% O 1s", "DFT's"]], "BEB_cross_section_Å²": {"10 eV": 0.139, "12 eV": 0.655, "15 eV": 2.33, "20 eV": 6.24, "30 eV": 12.1, "50 eV": 17.1, "70 eV": 18.2, "100 eV": 17.8, "200 eV": 14.3, "500 eV": 8.45, "1000 eV": 5.13}, "its_peak": {"eV": 76, "Å²": 18.3}, "BEB_rate_coefficient_for_Maxwellian_electrons_m³_per_s": {"kT = 2 eV": 4.1e-16, "kT = 3 eV": 3.4e-15, "kT = 5 eV": 2.3e-14, "kT = 10 eV": 1.2e-13}, "agreement": "Its first level, at 9.21 eV, is 1% above ωB97M-V's vertical ionisation energy. Its peak is 13% above that on Hartree–Fock's levels, and its rate at kT = 3 eV is 19% above theirs."}, "in_ωB97M-V": {"dipole_moment_D": 1.92, "mean_polarisability_Å³": 13.2}, "atoms_in_ωB97X-D3(BJ)_Å": "Si 0.000 0.000 0.000; C 2.888 0.679 -1.895; C 2.248 1.443 -0.749; O 1.533 0.563 0.120; H 3.555 -0.109 -1.512; H 2.115 0.211 -2.525; H 3.481 1.360 -2.527; H 3.017 1.940 -0.135; H 1.565 2.216 -1.136; C -1.721 -0.202 -3.261; C -1.806 0.537 -1.937; O -0.505 0.743 -1.395; H -2.722 -0.318 -3.705; H -1.286 -1.204 -3.118; H -1.086 0.351 -3.970; H -2.273 1.527 -2.073; H -2.434 -0.026 -1.221", "run_times": ["ωB97X-D3(BJ) relaxations of a neutral species, with its vibrations, and its single points in four functionals and with spin–orbit coupling, and its ions at that structure, its Hartree–Fock orbitals and its dipole in small fields, in PySCF (17 atoms): 501 s on 8 vCPUs (AMD EPYC).", "a repeat of a neutral's Hartree–Fock orbitals, in PySCF (17 atoms): 27 s on 16 vCPUs (AMD EPYC).", "ωB97X-D3(BJ) single points of a neutral and its cation, with the neutral's Hartree–Fock orbitals and G0W0 levels, in PySCF (17 atoms): 68 s on 8 vCPUs (AMD EPYC)."]}